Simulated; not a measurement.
{"material": "amorphous Ga₂Zr₂O₇ on Si", "family": "amorphous insulators on silicon, germanium and other cubic channels", "design": {"channel": "Si", "host": "Ga", "guest": "Zr", "share": 0.5, "nitrogen": 0}, "what": "one cell of amorphous Ga₂Zr₂O₇", "formula": "Ga20Zr20O70", "method": "Quenched from the melt with the learned potential PET-MAD, which also gave the vibrations, and relaxed with its cell in r²SCAN (our DFT code). The gap with vibrations is from one snapshot, so its difference from the gap at rest is noisy. A gap is at Γ. It passes over one filled level for every 20 anions, and up to as many empty ones that are spread over fewer than ten atoms. The optical permittivity is from r²SCAN in VASP.", "check_against_measurements": {"summary": "This method failed its check, against internal photoemission from one group on 12 channels and photoemission from seven groups on silicon. Between channels, a change in the insulator's conduction edge over the channel's valence edge was 0.68 eV off (root mean square), where 0.5 was allowed and predicting no change gives 0.70. A change of insulator was 0.69 eV off for electrons, against 0.64, and 0.87 for holes, against 0.92. Without silica, both were about twice as far off as predicting no change. Against internal photoemission, the conduction edges of insulators other than silica lay 0.5 eV too low on silicon, on average, and 0.5 eV too high on germanium. Barriers for holes were 0.7 eV too high on average, and Al₂O₃'s and HfO₂'s on silicon 0.9 to 2.3 eV too high. Nine of the alloy channels weren't compared, SiGe among them. The channel's gap, which the barrier for electrons subtracts, is unchecked, as are the density, the permittivity and the bonds.", "properties": {}}, "caveats": ["By our own rule, a cell is partly crystallised if its cations' strongest Bragg peak is over half a perfect crystal's. Glassy ones have 0.15 to 0.4 of it, and some lie between.", "The hybrid's gaps of these glasses can miss those of real films by about 2 eV either way. Silica's is 9.9 eV against a measured 8.9 (Afanas'ev and Stesmans, 2000)."], "quench_ps": 14.4, "partly_crystallised": false, "density_g_cm3": 5.245, "optical_permittivity_zz": 4.087, "gap_ev": {"r2scan": 4.1, "hse06": 5.212, "dielectric_dependent_pbe0": 5.907, "dielectric_dependent_pbe0_with_vibrations": 5.564}, "cations": {"Ga": {"anions_around": 4.75, "median_bond_angstrom": 1.892}, "Zr": {"anions_around": 6.35, "median_bond_angstrom": 2.125}}, "largest_force_left_ev_angstrom": 0.056, "structure_from_learned_potential": {"lattice_angstrom": [[11.191, 0.0, 0.0], [0.0, 11.191, 0.0], [0.0, 0.0, 11.191]], "sites_fractional": [["Zr", 0.5243, 0.5766, 0.5532], ["O", 0.7062, 0.5316, 0.1642], ["O", 0.5417, 0.5234, 0.3798], ["Zr", 0.3127, 0.8941, 0.9269], ["Ga", 0.8431, 0.9083, 0.671], ["Zr", 0.0209, 0.332, 0.426], ["O", 0.9432, 0.427, 0.8619], ["Ga", 0.1059, 0.9605, 0.7659], ["Ga", 0.0541, 0.0286, 0.0588], ["O", 0.1433, 0.432, 0.5185], ["Ga", 0.193, 0.8657, 0.2406], ["O", 0.7711, 0.3154, 0.6665], ["O", 0.5562, 0.4107, 0.598], ["Ga", 0.7214, 0.807, 0.432], ["Ga", 0.1286, 0.1318, 0.6045], ["Ga", 0.3537, 0.866, 0.4765], ["O", 0.8746, 0.8127, 0.5364], ["O", 0.3473, 0.8844, 0.3124], ["Ga", 0.0775, 0.5263, 0.8419], ["O", 0.0973, 0.1872, 0.0007], ["O", 0.9935, 0.8611, 0.0982], ["O", 0.6831, 0.6624, 0.5365], ["O", 0.4604, 0.8401, 0.0335], ["Zr", 0.1827, 0.384, 0.1712], ["O", 0.7862, 0.6766, 0.3264], ["O", 0.7404, 0.169, 0.2697], ["Ga", 0.8041, 0.4437, 0.7705], ["O", 0.3499, 0.0738, 0.9521], ["O", 0.5553, 0.0513, 0.2155], ["O", 0.3322, 0.5682, 0.5284], ["O", 0.7006, 0.8869, 0.7489], ["O", 0.0143, 0.4075, 0.0959], ["O", 0.5764, 0.7814, 0.3507], ["O", 0.2185, 0.5502, 0.078], ["Zr", 0.6232, 0.4031, 0.0573], ["Zr", 0.5141, 0.1223, 0.88], ["O", 0.8656, 0.5521, 0.6685], ["O", 0.4196, 0.2676, 0.8382], ["O", 0.8369, 0.0632, 0.6063], ["O", 0.4785, 0.5041, 0.9957], ["Ga", 0.354, 0.1606, 0.4924], ["O", 0.5745, 0.1285, 0.7012], ["O", 0.9595, 0.8772, 0.7843], ["O", 0.6727, 0.4491, 0.8695], ["Zr", 0.1831, 0.5871, 0.4082], ["Zr", 0.6406, 0.8334, 0.9295], ["O", 0.8671, 0.4378, 0.3993], ["O", 0.1235, 0.94, 0.9332], ["Zr", 0.8383, 0.7935, 0.1735], ["O", 0.0619, 0.4809, 0.3055], ["Ga", 0.106, 0.6722, 0.1046], ["O", 0.5497, 0.336, 0.2123], ["O", 0.0588, 0.6648, 0.9362], ["Ga", 0.0527, 0.8357, 0.4983], ["O", 0.4118, 0.0116, 0.535], ["O", 0.8059, 0.919, 0.3105], ["Zr", 0.3698, 0.6472, 0.0498], ["O", 0.4525, 0.7804, 0.5926], ["O", 0.2479, 0.8713, 0.7512], ["O", 0.6494, 0.1872, 0.4667], ["O", 0.1997, 0.1174, 0.4569], ["O", 0.0147, 0.252, 0.6016], ["O", 0.4815, 0.9371, 0.8196], ["Ga", 0.97, 0.8056, 0.9317], ["O", 0.6673, 0.944, 0.507], ["O", 0.9529, 0.1479, 0.3959], ["O", 0.2952, 0.3077, 0.0639], ["O", 0.8814, 0.1825, 0.8447], ["O", 0.2954, 0.4632, 0.2988], ["Ga", 0.6238, 0.2633, 0.6103], ["Zr", 0.5077, 0.8756, 0.2088], ["Zr", 0.8594, 0.6017, 0.5049], ["Zr", 0.2696, 0.4276, 0.656], ["O", 0.9436, 0.638, 0.1512], ["O", 0.0278, 0.6633, 0.4776], ["Ga", 0.0958, 0.0854, 0.3279], ["Zr", 0.5547, 0.9463, 0.6508], ["O", 0.3388, 0.7094, 0.8785], ["Ga", 0.4433, 0.4052, 0.3191], ["O", 0.8134, 0.7844, 0.9763], ["Ga", 0.575, 0.1923, 0.3104], ["O", 0.4188, 0.5462, 0.7243], ["O", 0.6488, 0.0142, 0.9741], ["O", 0.8973, 0.0966, 0.073], ["Ga", 0.6156, 0.6307, 0.2706], ["Zr", 0.7907, 0.0694, 0.4187], ["O", 0.1613, 0.7014, 0.2674], ["Ga", 0.5344, 0.5393, 0.8425], ["O", 0.1617, 0.0259, 0.1848], ["O", 0.3064, 0.2636, 0.61], ["O", 0.1148, 0.2566, 0.2872], ["O", 0.1645, 0.1189, 0.7635], ["O", 0.6646, 0.8142, 0.1301], ["O", 0.7984, 0.329, 0.0896], ["O", 0.2399, 0.7964, 0.0824], ["Zr", 0.8869, 0.4796, 0.2069], ["O", 0.4723, 0.6652, 0.1896], ["O", 0.5882, 0.6895, 0.8493], ["O", 0.1876, 0.3932, 0.822], ["Zr", 0.2575, 0.235, 0.9059], ["Zr", 0.3002, 0.707, 0.6972], ["Ga", 0.8834, 0.1969, 0.6865], ["O", 0.1637, 0.5912, 0.7125], ["O", 0.4314, 0.2474, 0.3805], ["O", 0.6085, 0.2308, 0.0006], ["Zr", 0.9429, 0.2739, 0.9804], ["O", 0.0661, 0.9709, 0.6021], ["O", 0.0747, 0.9148, 0.3561], ["O", 0.22, 0.7767, 0.5191], ["Zr", 0.7226, 0.1238, 0.0967]]}, "structure_after_r2scan": {"lattice_angstrom": [[11.3, -0.139, 0.039], [-0.139, 10.851, -0.146], [0.039, -0.146, 11.207]], "sites_fractional": [["Zr", 0.5207, 0.5848, 0.5512], ["O", 0.7163, 0.5345, 0.1563], ["O", 0.5463, 0.5236, 0.3848], ["Zr", 0.3021, 0.8858, 0.9331], ["Ga", 0.8413, 0.9077, 0.6716], ["Zr", 0.0123, 0.333, 0.4277], ["O", 0.9509, 0.4232, 0.8561], ["Ga", 0.1023, 0.9647, 0.7685], ["Ga", 0.0492, 0.0343, 0.065], ["O", 0.1417, 0.4327, 0.5113], ["Ga", 0.1982, 0.8673, 0.2367], ["O", 0.7887, 0.3139, 0.6757], ["O", 0.5811, 0.432, 0.6464], ["Ga", 0.7053, 0.8068, 0.4242], ["Ga", 0.1514, 0.1407, 0.6079], ["Ga", 0.3643, 0.8678, 0.4622], ["O", 0.8733, 0.8203, 0.5292], ["O", 0.3556, 0.8893, 0.2977], ["Ga", 0.0852, 0.5264, 0.8441], ["O", 0.0994, 0.203, 0.0189], ["O", 0.9786, 0.8712, 0.0954], ["O", 0.6775, 0.6753, 0.5383], ["O", 0.45, 0.8139, 0.042], ["Zr", 0.1722, 0.3709, 0.166], ["O", 0.7783, 0.6812, 0.3274], ["O", 0.7502, 0.1966, 0.2865], ["Ga", 0.8133, 0.4539, 0.7739], ["O", 0.3494, 0.0682, 0.9644], ["O", 0.5654, 0.0693, 0.2416], ["O", 0.3308, 0.5687, 0.5187], ["O", 0.6997, 0.8901, 0.7529], ["O", 0.0094, 0.4135, 0.0926], ["O", 0.5577, 0.7814, 0.3396], ["O", 0.2136, 0.5425, 0.0655], ["Zr", 0.6167, 0.4144, 0.0512], ["Zr", 0.5127, 0.1166, 0.8938], ["O", 0.8617, 0.5688, 0.6711], ["O", 0.4226, 0.2585, 0.8423], ["O", 0.8339, 0.0643, 0.607], ["O", 0.4731, 0.4864, 0.9574], ["Ga", 0.3612, 0.1653, 0.4821], ["O", 0.5812, 0.1304, 0.7155], ["O", 0.9574, 0.8716, 0.7801], ["O", 0.6867, 0.449, 0.8761], ["Zr", 0.1824, 0.5878, 0.4032], ["Zr", 0.6339, 0.82, 0.922], ["O", 0.8644, 0.4439, 0.404], ["O", 0.1167, 0.9446, 0.9349], ["Zr", 0.8303, 0.7899, 0.1671], ["O", 0.0563, 0.477, 0.3026], ["Ga", 0.1045, 0.666, 0.1024], ["O", 0.5564, 0.3368, 0.2079], ["O", 0.0516, 0.6658, 0.9373], ["Ga", 0.0566, 0.8403, 0.4979], ["O", 0.4212, 0.0161, 0.5316], ["O", 0.7837, 0.9282, 0.2958], ["Zr", 0.3722, 0.6232, 0.0324], ["O", 0.4539, 0.7808, 0.5891], ["O", 0.2445, 0.8745, 0.7556], ["O", 0.6504, 0.1995, 0.4834], ["O", 0.2099, 0.1071, 0.4524], ["O", 0.0299, 0.2546, 0.6033], ["O", 0.4862, 0.9286, 0.8267], ["Ga", 0.9639, 0.8089, 0.9309], ["O", 0.6622, 0.9449, 0.5079], ["O", 0.9513, 0.141, 0.404], ["O", 0.305, 0.3123, 0.0689], ["O", 0.909, 0.1602, 0.8417], ["O", 0.2838, 0.4582, 0.2932], ["Ga", 0.636, 0.2704, 0.6325], ["Zr", 0.5216, 0.8955, 0.1965], ["Zr", 0.8563, 0.615, 0.5076], ["Zr", 0.2598, 0.4302, 0.6493], ["O", 0.9442, 0.6427, 0.1578], ["O", 0.0284, 0.6659, 0.4781], ["Ga", 0.0956, 0.0822, 0.3332], ["Zr", 0.5553, 0.9496, 0.6539], ["O", 0.3299, 0.702, 0.8731], ["Ga", 0.44, 0.4285, 0.2885], ["O", 0.8051, 0.7844, 0.973], ["Ga", 0.5839, 0.2215, 0.3297], ["O", 0.4052, 0.5452, 0.712], ["O", 0.6243, 0.9929, 0.0254], ["O", 0.891, 0.103, 0.0769], ["Ga", 0.6136, 0.6325, 0.256], ["Zr", 0.7855, 0.0742, 0.4234], ["O", 0.1663, 0.6981, 0.2625], ["Ga", 0.5421, 0.5091, 0.8078], ["O", 0.1613, 0.0286, 0.185], ["O", 0.3003, 0.2561, 0.6109], ["O", 0.1062, 0.2522, 0.2907], ["O", 0.1703, 0.1243, 0.7715], ["O", 0.6502, 0.773, 0.1321], ["O", 0.796, 0.3287, 0.088], ["O", 0.2286, 0.7945, 0.0774], ["Zr", 0.8841, 0.476, 0.2093], ["O", 0.4775, 0.5714, 0.1724], ["O", 0.5855, 0.6729, 0.8357], ["O", 0.1959, 0.3955, 0.8234], ["Zr", 0.2614, 0.2355, 0.9101], ["Zr", 0.2976, 0.7108, 0.69], ["Ga", 0.9018, 0.1952, 0.6883], ["O", 0.1584, 0.5927, 0.7072], ["O", 0.4379, 0.2731, 0.3888], ["O", 0.6169, 0.2279, 0.9988], ["Zr", 0.9388, 0.273, 0.9794], ["O", 0.0725, 0.9772, 0.6046], ["O", 0.0735, 0.9096, 0.3518], ["O", 0.2275, 0.7822, 0.5101], ["Zr", 0.7207, 0.1344, 0.1176]]}, "run_times": ["r²SCAN and HSE06 on the channel's crystal in our DFT code (8 atoms): 26 s on 16 vCPUs (Intel Xeon).", "melt, quench and vibrations of the glass with PET-MAD, 6 runs (110 atoms): 1,661 to 1,994 s each on 4 vCPUs (AMD EPYC).", "r²SCAN relaxation of the glass in our DFT code, 6 runs (110 atoms): 145 to 671 s each on 16 vCPUs (AMD EPYC, Intel Xeon).", "levels of the glass in our DFT code, once with HSE06 and twice with dielectric-dependent PBE0, 6 runs (110 atoms): 253 to 833 s each on 16 vCPUs (AMD EPYC, Intel Xeon).", "melt and quench of the insulator on the channel with PET-MAD, 10 runs (225 atoms): 524 to 4,263 s each on 16 vCPUs (AMD EPYC, Intel Xeon).", "r²SCAN relaxation of the stack in our DFT code, 10 runs (225 atoms): 113 to 406 s each on 16 vCPUs (AMD EPYC, Intel Xeon)."]}